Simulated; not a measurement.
{"formula": "NaTl2TiF6", "space_group": "I4/mmm", "property": "refractive index and optical absorption", "method": {"name": "r²SCAN+U by independent particles, moved to HSE06's gap, without excitons, local fields, phonons or spin–orbit coupling", "program": "dft", "known_error": "We have no test on magnets, and in our tests on 54 other crystals with direct gaps over 1.2 eV, it missed the refractive index measured below the gap by 3% on average."}, "notes": ["In a magnet one shift for all transitions is crude, and those within an ion's own shell, which colour many such crystals, are missing. If p, d or f levels of Tl form a band edge, spin–orbit coupling mixes them, which can brighten a weak or forbidden transition, though not one that parity forbids, and can shrink the spread between polarisations.", "Spin–orbit coupling, which is left out, narrows the band gap by an estimated 0.22 eV, and may move the onsets by as much.", "The onsets share the error of HSE06's gap. In our tests on 44 magnetic insulators of 3d metals, HSE06 missed the measured gap, mostly an edge of absorption, by 0.7 eV on average, and was usually too wide.", "Coordinates of k are in the reciprocal axes of the conventional cell.", "The remaining notes are on the crystal's structure and ground state.", "In our tests on five chlorides and bromides, the gap in r²SCAN with a U was up to 1.5 eV too narrow. We have tested no fluoride, whose gap may be several eV too narrow.", "With spin–orbit coupling a gap in r²SCAN+U is usually too narrow, so it needn't be nearer the real one than the gap without.", "r²SCAN+U can choose the wrong magnetic order, or give one to a crystal that really has none.", "A U can give moments to a compound with one d electron that really has none, as it does the metal SrVO₃, and VO₂, whose ions really pair.", "With a U, an order of the d orbitals can distort a crystal far more than it really does."], "caution": "The crystal's structure or ground state is in some doubt; see the notes after the results.", "values": {"refractive_index_at_long_wavelengths": 1.74, "electronic_permittivity": 3.02, "refractive_index_at_589_nm": 1.77, "refractive_index_at_589_nm_by_polarisation": {"across c": 1.76, "along c": 1.78}, "birefringence_at_long_wavelengths": 0.02, "birefringence_at_589_nm": 0.021, "abbe_number": null, "onset_of_direct_absorption_at_1_per_μm_eV": 5.64, "onset_above_band_gap_eV": 3.05, "onset_of_direct_absorption_at_10_per_μm_eV": 5.96, "direct_absorption_at_589_nm_per_μm": 0, "efficiency_of_an_ideal_solar_cell_0.5_μm_thick_by_direct_absorption_percent": 0.7}, "structure": {"cell": {"a": 6.068, "c": 8.387}, "sites": [["Na", "2a", 0, 0, 0], ["Tl", "4d", 0, 0.5, 0.25], ["Ti", "2b", 0, 0, 0.5], ["F", "4e", 0, 0, 0.2698], ["F", "8h", 0.2655, 0.2655, 0]], "relaxed_in": "r²SCAN+U (U = 1.4 eV on Ti)", "starting_structure": "a calculated one from the Open Quantum Materials Database"}, "ground_state": {"method": "r²SCAN+U", "program": "dft", "energy_above_hull_meV_per_atom": 0, "magnetic_order": "ferromagnetic", "kind_of_order_is_decided_in_this_method": false}, "notes_on_the_results": {"notes": ["Every transition is moved up by 0.88 eV, which makes the least direct gap 2.66 eV, as in HSE06. The band gap in HSE06 is 2.59 eV, and without phonons nothing is absorbed between the two.", "The transition across r²SCAN+U's least direct gap, at the zone-boundary point k = (0, 0, 1), is forbidden or nearly so: its Kane energy 2|p|²/m is under 0.01 eV. The first transition at that point whose mean Kane energy is 1 eV or more lies 2.94 eV higher.", "Direct absorption that is under 1 per μm, but can still matter in a thick piece, begins at the least direct gap of 2.66 eV.", "Some polarisation reaches 1 per μm at 5.59 eV, and at 5.86 eV all of them do, a spread of 0.27 eV. By axis, it is first reached at 5.86 eV across c and 5.59 eV along c.", "Up to 10 eV, the mean ε₂, smoothed by 0.1 eV, has peaks of 4.5 at 8.4 eV and 6.2 at 9.3 eV.", "The mean index rises by 0.0215 from 656 to 486 nm, for an Abbe number of 35.7, which doesn't count, since the crystal absorbs at or near those wavelengths.", "Sunlight (AM1.5G) offers 5.1 mA/cm² above the band gap of 2.59 eV, of which a film 500 nm thick on a mirror, with no reflection at its front, absorbs 0.3 by direct transitions. With only the radiative loss of a perfect absorber with that gap, a film's efficiency would be 0.7%.", "The remaining notes are on the crystal's structure and ground state.", "The crystal's relaxation began in space group I4/m with 10 atoms in the primitive cell, and ended within 0.03 Å of the higher symmetry of space group I4/mmm.", "The magnetic order is undecided, since the lowest states are too close to rank with confidence."]}, "run_times": {"this_property": ["HSE06 single point with band energies (10 atoms, 48 k-points, bands at 5 k-points, spin-polarised): 25 s on 16 vCPUs (Intel Xeon).", "r²SCAN+U single point with independent-particle optics (10 atoms, 252 k-points, 83 bands, k·p interpolation between the k-points, spin-polarised): 43 s on 16 vCPUs (Intel Xeon).", "r²SCAN+U single point with independent-particle optics (10 atoms, 252 k-points, 1 k-point for the optics, 21 empty bands, spin-polarised): 18 s on 16 vCPUs (Intel Xeon).", "Together these used 23 vCPU-minutes."]}}